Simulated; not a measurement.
{"formula": "CuCo2Cl6", "space_group": "C2/c", "property": "effective masses", "method": {"name": "r²SCAN+U+rVV10 without spin–orbit coupling or phonons, as the bare bands' conductivity masses, averaged over each edge's carriers at 300 K", "program": "The DFT code and BoltzTraP2 26.3.1"}, "notes": ["A carrier's mass is the harmonic mean over directions.", "The distance to the next band is the least at one k-point, among the states within 0.1 eV of the edge.", "The moments are held in their order, which a real crystal may have lost at 300 K. Another order, even of nearly the same energy, can halve or double a heavy mass.", "Values are capped at 50 mₑ. A heavier mass is only rough, and the interpolation's noise can make it far too light.", "These masses can depend strongly on the U, and with the same U two codes differed by a quarter in one of our tests. Real carriers in such a crystal may hop as small polarons, which are left out.", "Coordinates of k are in the reciprocal axes of the conventional cell.", "The remaining notes are on the crystal's structure and ground state.", "r²SCAN binds monovalent Cu in halides too weakly against divalent Cu and the metal, by 0.3 to 0.5 eV for each Cu atom in our tests against measurement. So it makes the real CuCl, CuBr and CuI unstable, and halides with less Cu too stable.", "r²SCAN+U+rVV10 can choose the wrong magnetic order, or give one to a crystal that really has none."], "caution": "Some of these results are doubtful; see the notes after them.", "values": {"electron_mass_mₑ": "over 50", "electron_masses_by_direction_mₑ": {"at 14° from the normal to the bc plane": "over 50", "along b": "over 50", "at 14° from c": "over 50"}, "electron_density_of_states_mass_mₑ": 17, "effective_density_of_conduction_states_at_300_K_per_cm3": 1.8e+21, "conduction_bottom_at": "Γ", "distance_to_the_next_conduction_band_of_its_spin_eV": 2.29, "hole_mass_mₑ": 6.1, "hole_masses_by_direction_mₑ": {"along c": 3.1, "normal to the bc plane": 10, "along b": 14}, "hole_density_of_states_mass_mₑ": 10, "effective_density_of_valence_states_at_300_K_per_cm3": 7.9e+20, "valence_top_at": "zone-boundary point k = (0.5, 0.5, 0)", "distance_to_the_next_valence_band_of_its_spin_eV": 0.01}, "structure": {"cell": {"a": 13.361, "b": 11.38, "c": 6.202, "beta": 115.97}, "sites": [["Cu", "4e", 0, 0.1719, 0.25], ["Co", "8f", 0.1931, 0.4067, 0.3071], ["Cl", "8f", 0.1226, 0.0937, 0.6005], ["Cl", "8f", 0.1189, 0.237, 0.1088], ["Cl", "8f", 0.1299, 0.4234, 0.5925]], "relaxed_in": "r²SCAN+U+rVV10 (U = 2.3 eV on Co)", "starting_structure": "a calculated one from the Alexandria database"}, "ground_state": {"method": "r²SCAN+U+rVV10", "program": "dft", "energy_above_hull_meV_per_atom": 91, "magnetic_order": "antiferromagnetic"}, "notes_on_the_results": {"notes": ["Electrons, whose edge lies at Γ: 58 mₑ at 14° from the normal to the bc plane, 77 along b and 120 at 14° from c, with a harmonic mean of 78. Their density-of-states mass, with all bands and valleys, is 17.1 mₑ. At the edge's own wavevector, the next band of its spin lies 2.38 eV higher. Among the states within 0.1 eV of the edge, that vertical distance falls to about 2.29 eV.", "HSE06 puts the valence top at zone-boundary point k = (1, 0, −0.5), so the holes' masses may differ from these.", "The gap of these bands, 1.00 eV, is well under HSE06's, 2.38, but HSE06 can overstate the gaps of such compounds, so either may be the nearer.", "The remaining notes are on the crystal's structure and ground state.", "The crystal's relaxation moved far from the starting structure.", "The crystal has moments on Cu, which has no U, and in our tests on such compounds the gap in r²SCAN+U+rVV10 was typically a third of HSE06's."], "on_the_method": {"known_error": "We have no test on magnets or on bands as narrow as its electrons' and holes', whose masses depend strongly on the functional and the U, and whose real carriers often hop as small polarons."}}, "run_times": {"this_property": ["r²SCAN+U+rVV10 single point with band energies, 5 runs (18 atoms, 96 k-points, spin-polarised): from 54 s (bands at 39 k-points) to 3.5 min (bands at 320 k-points) on 16 vCPUs (Intel Xeon), summing to 9.7 min.", "BoltzTraP2, band interpolation and Boltzmann transport (18 atoms, 16 bands, 315 irreducible k-points): 7 s on 4 vCPUs (Intel Xeon).", "Together these used 2.6 vCPU-hours."]}}